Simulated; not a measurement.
{"formula": "LiN3", "space_group": "R-3m", "property": "the elastic constants, and the bulk, shear and Young's moduli", "method": {"name": "small strains, starting from the crystal as relaxed in revPBE", "program": "our DFT code", "run_in": "revPBE", "as_run": ["Our DFT code strained the relaxed crystal, in revPBE."], "by_quantity": ["bulk modulus: revPBE, Hill's mean"], "in_general": "The cell is strained slightly along each independent direction, its atoms are relaxed, and the elastic constants are read from the stresses, in the ground state's own method and magnetic order. The moduli are Hill's means for a dense polycrystal at 0 K. They say how a perfect crystal gives at first, and nothing of when it yields or breaks. Our DFT code, VASP or ABINIT gives the forces and stresses, and our own scripts fit the constants to them. Outside our DFT code they also relax the atoms, and they correct VASP's stress for its cutoff."}, "notes": ["Our DFT code strained the relaxed crystal, in revPBE."], "caution": "Some of these results are doubtful; see the notes after them.", "structure": {"cell": {"a": 3.426, "c": 14.533}, "sites": [["Li", "3a", 0, 0, 0], ["N", "3b", 0, 0, 0.5], ["N", "6c", 0, 0, 0.4185]], "relaxed_in": "revPBE", "starting_structure": "a calculated one from the Materials Project"}, "values": {"bulk_modulus_in_GPa": 29, "shear_modulus_in_GPa": 10, "Young's_modulus_in_GPa": 28}, "notes_on_the_results": {"notes": ["Elastic constants in GPa (atoms relaxed under strains of about 1%, x along a and y in the plane of a and b): C₁₁ = 37.0, C₁₂ = 20.3, C₁₃ = 10.7, C₃₃ = 127, C₄₄ = 4.7, C₁₄ = −2.0.", "A polycrystal, by Hill's mean: bulk modulus 29.0 GPa, shear modulus 10.4 GPa, Young's modulus 27.8 GPa, Poisson's ratio 0.34. The crystal is so anisotropic that the mean is only a rough guide, since Reuss's and Voigt's bounds put the shear modulus between 6.6 and 14.2 GPa."]}, "run_times": {"this_calculation": ["Our DFT code, revPBE relaxation in a fixed cell for the elastic constants, 9 runs (4 atoms, 405 k-points): from 3 s (1 step) to 8 s (5 steps) on 4 vCPUs (AMD EPYC), summing to 52 s."]}}